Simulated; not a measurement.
{"formula": "Sc3PdPtIn3", "space_group": "P-6", "property": "relaxed structure and formation energy", "method": {"name": "r²SCAN", "program": "dft", "known_error": "On alloys and other crystals with few anions or none in our tests, it missed measured formation enthalpies by 0.05 eV per atom and volumes by 1.5% on average. Its competing phases and elements may have used one too. Put on one zero, their energies agreed within 0.13 meV per atom in nine of ten, but about one magnetic run in fifty ended in another state."}, "notes": ["A learned potential took the relaxation's first steps, and DFT finished it. No distortion of lower symmetry was looked for, except any that an order of spins or orbitals brings, so the crystal may be unstable against one.", "The values with spin–orbit coupling rest on a further run, with no atom moved. All the others leave it out.", "The hull is built from a list of measured and predicted phases of these elements, in the same method. Most of those were relaxed by a learned potential and then loosely by DFT, which in a few left the potential's cell as it was.", "In our tests the cohesive energies of 22 transition metals missed by 0.4 eV per atom on average, and a compound carries its elements' errors in proportion.", "The states at the Fermi level are averaged over about 0.1 eV.", "The formation energy is relative to hcp Sc (ferromagnetic in r²SCAN, unlike the real metal; the moments lower that metal by about 40 meV per Sc atom), fcc Pd (ferromagnetic in r²SCAN, unlike the real metal; the moments lower that metal by about 10 meV per Pd atom), fcc Pt and tetragonal In.", "Our list of phases has no other structure of this formula, so none was compared."], "values": {"formation_energy_eV_per_atom": -0.865, "energy_above_hull_meV_per_atom": 0, "cohesive_energy_eV_per_atom": 4.5, "band_gap_eV": 0.0, "states_at_fermi_level_per_eV_per_atom": 0.54, "unenhanced_sommerfeld_coefficient_mJ_per_K2_per_mol_of_atoms": 1.27, "density_g_per_cm3": 7.99, "volume_Å3_per_atom": 20.29, "magnetic_order": "none", "formation_energy_with_spin_orbit_eV_per_atom": -0.864, "band_gap_with_spin_orbit_eV": 0.0, "states_at_fermi_level_with_spin_orbit_per_eV_per_atom": 0.52, "dimensions_of_bonding": 3, "is_polar": false, "nearest_neighbours_Å": {"Sc–Pt": 2.76, "Sc–Pd": 2.84, "Pd–In": 2.9}, "neighbours": {"Sc": "2 Pt at 2.76 Å, 2 Pd at 2.84 Å, 6 In (2 at 3.08, 2 at 3.19 and 2 at 3.20 Å) and 2 Sc at 3.36 Å", "Pd": "6 Sc at 2.84 Å, 3 In at 2.90 Å and 2 Pd at 3.36 Å", "Pt": "6 Sc at 2.76 Å and 3 In at 2.95 Å", "In": "1 Pd at 2.90 Å, 1 Pt at 2.95 Å, 4 In (2 at 3.04 and 2 at 3.36 Å) and 6 Sc (2 at 3.08, 2 at 3.19 and 2 at 3.20 Å)"}, "shortest_distances_of_other_pairs_Å": {"Pt–Pt": 3.36}, "lowest_mixture_of_other_formulas": [{"formula": "Sc3Pt2In3", "space_group": "P-62m", "share_of_atoms": 0.357, "formation_energy_eV_per_atom": -0.958, "structure_is_from": "OQMD"}, {"formula": "ScPdIn", "space_group": "P-62m", "share_of_atoms": 0.268, "formation_energy_eV_per_atom": -0.814, "structure_is_by_analogy": true}, {"formula": "Sc11Pt4In9", "space_group": "Cmmm", "share_of_atoms": 0.214, "formation_energy_eV_per_atom": -0.869, "structure_is_from": "Alexandria"}, {"formula": "Sc3Pd2In4", "space_group": "P-6", "share_of_atoms": 0.161, "formation_energy_eV_per_atom": -0.724, "structure_is_by_analogy": true}], "energy_above_that_mixture_meV_per_atom": -3}, "structure": {"cell": {"a": 7.468, "c": 3.36}, "sites": [["Sc", "3j", 0.0897, 0.3409, 0], ["Pd", "1b", 0, 0, 0.5], ["Pt", "1d", "1/3", "2/3", 0.5], ["In", "3k", 0.4287, 0.3275, 0.5]], "relaxed_in": "r²SCAN", "before_relaxation": {"source": "a calculated one from the Open Quantum Materials Database", "space_group": "P-6", "cell": {"a": 7.526, "c": 3.372}, "sites": [["Sc", "3j", 0.0874, 0.3394, 0], ["Pd", "1b", 0, 0, 0.5], ["Pt", "1d", "1/3", "2/3", 0.5], ["In", "3k", 0.429, 0.3294, 0.5]]}}, "notes_on_the_results": {"notes": ["The relaxed crystal is itself among the listed phases, one from OQMD.", "No lower state came from starting with parallel or opposed spins."]}, "run_times": {"relaxation_and_ground_state": ["The learned potential PET-MAD, first guess at the structure, which DFT may not use (8 atoms): 10 s on 4 vCPUs (Intel Xeon).", "r²SCAN single point, 9 runs (8 atoms): from 11 s (275 k-points, light settings) to 30 s (735 k-points) on 4 vCPUs (AMD EPYC), summing to 2.6 min.", "r²SCAN single point, 5 runs (spin-polarised, light settings): from 15 s (8 atoms, 275 k-points) to 40 s (16 atoms, 216 k-points) on 16 vCPUs (AMD EPYC), summing to 2.4 min.", "r²SCAN relaxation, 2 runs (8 atoms, 5 steps): 8 s (275 k-points) and 18 s (735 k-points) on 16 vCPUs (AMD EPYC).", "r²SCAN single point with band energies (8 atoms, 324 k-points, bands at 170 k-points): 16 s on 16 vCPUs (AMD EPYC).", "r²SCAN single point with density of states (8 atoms, 144 k-points, 1,152-point k-mesh for the density of states): 29 s on 4 vCPUs (Intel Xeon).", "r²SCAN+SOC single point with density of states (8 atoms, 144 k-points, 1,152-point k-mesh for the density of states): 24 s on 16 vCPUs (AMD EPYC).", "Together these used 69 vCPU-minutes."]}}